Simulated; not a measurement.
{"formula": "Sr2NiFeO6", "space_group": "Fm-3m", "property": "magnetic ordering temperature, exchange couplings and magnons", "method": {"name": "r²SCAN linear response, with a classical Monte Carlo", "program": "The DFT code and UppASD 6.0.2"}, "notes": ["The spins are turned slightly, with all the electrons free to relax, and the energy is mapped on E = −Σ J e·e over pairs of unit vectors, so a positive J favours parallel spins.", "The response leaves out the U with which the crystal was relaxed.", "The Curie–Weiss temperature is much rougher than an ordering temperature, and can have the wrong sign where couplings compete.", "A coupling's neighbours are the number of such pairs that an atom of its first site has, on average.", "The remaining notes are on the crystal's structure and ground state.", "r²SCAN+U can choose the wrong magnetic order, or give one to a crystal that really has none."], "caution": "Some of these results are doubtful; see the notes after them.", "structure": {"cell": {"a": 7.653}, "sites": [["Sr", "8c", 0.25, 0.25, 0.25], ["Ni", "4a", 0, 0, 0], ["Fe", "4b", 0.5, 0.5, 0.5], ["O", "24e", 0.2528, 0, 0]], "relaxed_in": "r²SCAN+U (U = 2.4 eV on Ni and 2.5 eV on Fe)", "starting_structure": "a calculated one from the Alexandria database"}, "values": {"curie_temperature_K": 672, "mean_field_temperature_K": 770, "curie_weiss_temperature_K": 770, "model_keeps_the_order": true, "magnon_bandwidth_meV": 120, "spin_wave_stiffness_meV_Å2": 647, "exchange_stiffness_pJ_per_m": 11, "mean_spins_with_what_they_induce_μB": {"Fe": 4.61}, "chief_couplings": [{"pair": "Fe–Fe", "distance_Å": 5.41, "neighbours": 12, "J_meV": 9.1}, {"pair": "Fe–Fe", "distance_Å": 7.65, "neighbours": 6, "J_meV": 13.3}, {"pair": "Fe–Fe", "distance_Å": 12.1, "neighbours": 24, "J_meV": 0.36}]}, "ground_state": {"method": "r²SCAN+U", "program": "dft", "energy_above_hull_meV_per_atom": 61, "magnetic_order": "ferromagnetic"}, "notes_on_the_results": {"notes": ["An oxide or a halide without a gap is often a false metal, whose couplings can be far from the real crystal's.", "In this calculation it is a metal. The moment on Ni (1.03 μB) counts as induced, and not as a spin. Induced moments are by Hirshfeld's partitioning.", "All of one atom's couplings add up to: Fe +199 meV. The model fades them out between 12 and 24 Å, and each sum is of the faded ones, though the chief couplings are given whole.", "In the model this order is stable against every small turn, so no spiral, canting or other order lies lower.", "The magnons are from linear spin-wave theory without anisotropy. The higher magnons would be broadened by the electrons' spin flips.", "The response is on a k-mesh of 729 points, with a smearing of 0.1 eV.", "A metal's distant couplings converge slowly. In our test on 142 metals of up to 16 atoms, by the force theorem, a k-mesh 1.5 times as fine, with the couplings faded out by 36 Å, changed the mean-field temperature by a median 1%. It changed those stiffnesses and magnon speeds that we would give as values by a median 3%, and one in ten by over 14%, and it reversed the order's stability against small turns in 9 of the metals.", "The remaining notes are on the crystal's structure and ground state.", "The crystal comes out as a metal with its U, which suits insulators: a U favours moments, and an order of charges or orbitals that would open a gap can be missed."]}, "run_times": {"this_property": ["r²SCAN single point (10 atoms, 5×5×5 k-mesh, spin-polarised, light settings): 4 s on 4 vCPUs (AMD EPYC).", "r²SCAN single point with exchange couplings (10 atoms, 9×9×9 k-mesh, spin-polarised): 8.9 min on 4 vCPUs (Intel Xeon).", "UppASD, classical Heisenberg Monte Carlo temperature scan with the model's ground state and spin waves (1 spin and 265 couplings per cell, supercells of some thousands of spins): 3.7 min on 2 vCPUs (AMD EPYC).", "Together these used 43 vCPU-minutes."]}}